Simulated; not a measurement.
{"formula": "Ga2SiS", "space_group": "I-42d", "property": "band gap", "method": {"name": "HSE06, without phonons or spin–orbit coupling, but for the values that name the coupling", "program": "dft", "known_error": "In our tests on 150 semiconductors to which it gave 1 to 4 eV, HSE06 missed the measured gap by 0.3 eV on average, and was up to about 1 eV too narrow in ionic ones."}, "notes": ["Coordinates of k are in the reciprocal axes of the conventional cell."], "values": {"band_gap_eV": 2.12, "gap_type": "indirect", "valence_top_at": "Γ", "conduction_bottom_at": "zone-boundary point k = (0.5, 0.5, 0)", "least_direct_gap_eV": 2.26, "least_direct_gap_at": "Γ", "band_gap_with_spin_orbit_eV": 2.08}, "structure": {"cell": {"a": 5.536, "c": 11.236}, "sites": [["Ga", "8d", 0.2392, 0.25, 0.125], ["Si", "4a", 0, 0, 0], ["S", "4b", 0, 0, 0.5]], "relaxed_in": "r²SCAN", "starting_structure": "a calculated one from the Alexandria database"}, "ground_state": {"method": "r²SCAN", "program": "dft", "energy_above_hull_meV_per_atom": 51, "band_gap_eV": 1.7, "magnetic_order": "none"}, "notes_on_the_results": {"notes": ["The gap with spin–orbit coupling is HSE06's, less the 0.04 eV that the coupling takes from the gap in r²SCAN on this structure."]}, "run_times": {"this_property": ["HSE06 single point with band energies (8 atoms, 75 k-points, bands at 2 k-points): 16 s on 16 vCPUs (AMD EPYC).", "r²SCAN+SOC single point with band energies (8 atoms, 75 k-points, with a search for the band edges over many further k-points): 17 s on 16 vCPUs (AMD EPYC).", "Together these used 8.8 vCPU-minutes.", "Of these, the runs added for a study of the band edges with spin–orbit coupling (methods run: r²SCAN+SOC) used 4.5 vCPU-minutes.", "A calculation may also rest on runs that weren't added for it."]}}